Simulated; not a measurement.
{"formula": "Sr3Ta2O8", "space_group": "C2/c", "property": "orbital make-up of the electronic states", "method": {"name": "r²SCAN, with Löwdin's projections of the states", "program": "our DFT code", "known_error": "In our tests on 61 crystals, our DFT code and VASP agreed within 0.05 eV on a centre and 1 point on a share nine times in ten, but another choice of orbitals often changes a share by 10 to 60% of itself, and typically moves a centre by 0.1 eV, or by 0.3 for an early metal's d and 0.7 for a metal's p."}, "notes": ["Our DFT code projects the states on free atoms' orbitals, made orthogonal by Löwdin's method, and our own script averages over energy, so counts and shares are approximate.", "A shell's centre is the mean energy of the middle 80% of its filled states, over all its element's atoms, and its marks are the means around their 10% and 90% points. Its count includes its share of the bonds, so a formally empty shell has one too.", "What a shell has below the lowest energy that is counted, as in the 2s bands of N, O and F, is left out, so its count can be short.", "Energies are from the valence-band top, and states are counted down to −12 eV. A shell may have gaps between its marks, so its centre is a mean and needn't be a level. Weight in a distant band can pull a mark far out, and the centre too.", "The shares of the highest filled and the lowest empty state are means over any states that are degenerate with them. Those within 0.3 eV can differ, since a flatter band nearby can outweigh that state.", "The rest of the states lies in shells that aren't named, such as most elements' outer s, or in no orbital, as between the atoms. Most metals' empty p shells aren't projected on, so their neighbours' counts and shares take in part of that weight.", "The empty d shell of Sr is projected on for the shares, and not for the counts.", "The d shell of Sr is wide enough to take in part of the neighbours' states, so its weight in the filled states can be too high.", "These states are calculated without spin–orbit coupling, which would split Ta 5d.", "The remaining notes are on the crystal's structure and ground state.", "In a wide-gap oxide of Ti, V, Nb, Ta, Mo or W, the gap in r²SCAN is typically 0 to 15% below the measured edge of absorption, by our tests."], "caution": "The crystal's structure or ground state is in some doubt; see the notes after the results.", "structure": {"cell": {"a": 9.883, "b": 9.081, "c": 9.608, "beta": 112.71}, "sites": [["Sr", "4e", 0, 0.2392, 0.25], ["Sr", "8f", 0.1845, 0.0535, 0.0028], ["Ta", "8f", 0.0669, 0.3571, 0.6227], ["O", "8f", -0.0468, 0.4498, 0.0867], ["O", "8f", 0.0554, 0.1774, 0.521], ["O", "8f", 0.1199, 0.2914, 0.846], ["O", "8f", 0.231, 0.0882, 0.2969]], "relaxed_in": "r²SCAN", "starting_structure": "a calculated one from the Materials Project"}, "values": {"filled_shells": {"Ta 5d": {"electrons_per_atom": 2.4, "centre_eV": -3.34, "lower_mark_eV": -4.3, "upper_mark_eV": -1.8}, "O 2p": {"electrons_per_atom": 5.1, "centre_eV": -1.95, "lower_mark_eV": -3.8, "upper_mark_eV": -0.4}}, "shares_within_0.3_eV_of_the_valence_band_top_percent": {"O 2p": 92, "Sr 4d": 4, "Ta 5d": 2, "the rest": 3}, "shares_within_0.3_eV_of_the_conduction_band_bottom_percent": {"Ta 5d": 65, "O 2p": 17, "Sr 4d": 12, "the rest": 6}, "shares_of_the_highest_filled_state_percent": {"O 2p": 92, "Sr 4d": 3, "Ta 5d": 2, "the rest": 3}, "shares_of_the_lowest_empty_state_percent": {"Ta 5d": 58, "Sr 4d": 19, "O 2p": 14, "the rest": 9}}, "ground_state": {"method": "r²SCAN", "program": "our DFT code", "energy_above_hull_meV_per_atom": 68, "magnetic_order": "none"}, "notes_on_the_results": {"notes": ["The remaining notes are on the crystal's structure and ground state.", "The crystal's relaxation moved far from the starting structure."]}, "run_times": {"this_property": ["Our DFT code, r²SCAN single point with density of states, 2 runs (26 atoms, 48 k-points, 567-point k-mesh for the density of states): 65 to 76 s each on 16 vCPUs (AMD EPYC).", "Of these, the runs added for the analysis of the shells (methods run: r²SCAN) used 17 vCPU-minutes.", "Of these, the runs added for the analysis of the band edges (methods run: r²SCAN) used 20 vCPU-minutes.", "A calculation may also rest on runs that weren't added for it."]}}